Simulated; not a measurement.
{"reaction": "Ti(vinyl)(NMe2)3 → TiH(NMe2)3 + C2H2", "what": "β-Hydride elimination from vinyl in tris(dimethylamido)(vinyl)titanium, in the gas", "ligands": {"vinyl": "vinyl", "NMe2": "dimethylamido"}, "about": "Each species is calculated as one uncharged molecule in vacuum, in its lowest form found, whatever its form in a real solid, liquid or vapour. Molecules are chosen to fill series, and some have never been made.", "series": ["β-Hydride elimination from vinyl in M(vinyl)(NMe2)3, in the gas", "β-Hydride elimination from X in Ti(NMe2)3X, in the gas", "β-Hydride elimination from vinyl in Ti(vinyl)Z3, in the gas"], "method": {"program": "The DFT code, in Gaussian basis sets, with all electrons and scalar relativity (X2C).", "structures": "Shapes, conformers and spins were searched with the learned potential OrbMol-v2. The lowest few of each spin were then relaxed in PBE0-D3(BJ), which also gave the harmonic vibrations. That used x2c-TZVPPall on C and H, and the energies' basis on other atoms.", "energies": "Single points on those structures, each with a search for lower electronic states, in x2c-TZVPPall (quadruple zeta from K on) with added diffuse functions, and with no counterpoise correction. Open shells are unrestricted, and so is a singlet where that lowers it. Each species has the spin that is lowest in ωB97M-V, which is the main method. ωB97M(2) is a double hybrid.", "CCSD(T)": "On restricted Hartree–Fock orbitals, in x2c-TZVPPall, plus MP2's change on going to x2c-QZVPPall with added diffuse functions. Hf to Hg instead have cc-pwCVTZ-PP and cc-pwCVQZ-PP, with core potentials. The valence is correlated, with any shells just under it, and the rest is frozen. It isn't extrapolated to a complete basis.", "thermal_terms": "An ideal gas at 1 bar, of rigid rotors with PBE0-D3(BJ)'s unscaled harmonic vibrations. The entropy of modes under about 100 cm⁻¹ is damped by Grimme's formula. Only one conformer counts, so entropies and free energies of floppy molecules are rough. All the methods share these terms, and the spin–orbit shift.", "charges_and_bond_orders": "Intrinsic charges and spin populations come from the DFT code's own form of intrinsic atomic orbitals, and bond orders are Wiberg–Mayer indices in similar orbitals.", "spin_orbit_coupling": "Only degenerate radicals' first-order lowering is counted, from their PBE0 orbitals, or for a free atom from the DFT code's built-in PBE atom."}, "check_against_measurements": "This kind of step is unchecked, as the check had no such case. On 16 measured enthalpies of reductive elimination (of H2, CH4, SiH4 or a halogen, mostly from groups 13 and 14), ωB97M-V is off by a mean of 11 kJ/mol (3.7%), and passes the marks that were set beforehand.", "check_of_the_search": "Of 139 random reactions that were searched again, with 2.5 times the effort and other random starts, 0 of 263 species and 2 of 32 saddles came out over 4 kJ/mol lower. The largest fall in a barrier was 41 kJ/mol (13%). The reaction enthalpies moved by a mean of 0.1 kJ/mol (0.04%). That leaves out 1 whose repeat hadn't ended.", "products_less_reactants": {"enthalpy_at_298_K_kJ_per_mol": {"ωB97M-V": 177.9, "PBE0-D3(BJ)": 201.1, "r²SCAN-D4": 194.2, "ωB97M(2)": 176.9, "CCSD(T)": 177.8}, "agreement": "The 5 values agree on its sign. They span 24 kJ/mol, or 14% of ωB97M-V's.", "its_parts_kJ_per_mol": {"ωB97M-V electronic energy": 196.1, "spin–orbit shift": 0.0, "PBE0-D3(BJ) zero-point energy": -20.0, "heating to 298 K": 1.8}, "PBE0-D3(BJ)_entropy_at_298_K_J_per_mol_K": 134, "ωB97M-V_Gibbs_energy_at_1_bar_kJ_per_mol": {"298 K": 138, "500 K": 109, "700 K": 79}, "D3(BJ)_dispersion's_part_of_PBE0's_value_kJ_per_mol": 14.5}, "barrier": {"path": "One step, in the reactant's spin, in which a hydrogen moves from the ligand's β carbon to the centre, through a four-membered ring. No other mechanism was searched, and one may be faster.", "search": "It's the lowest found in 40 tries with the learned potential OrbMol-v2, refined in PBE0-D3(BJ). It was followed downhill to both sides in PBE0-D3(BJ) too.", "check_against_measurements": "This reaction counts as unchecked, as the check had too few cases like it. A check on 9 measured activation energies (of β-hydride elimination from alkyls of B, Al and Ga, and of the decay of SiH4, Si2H6 and GeH4) missed its marks, as only 5 gave a saddle in PBE0. With ωB97M-V added for such saddles, 9 of the same cases give one, and ωB97M-V is off by a mean of 10 kJ/mol (6.3%), and most on Si2H6, whose saddle lies under its products. Its changes between like molecules are 83% off, and too few are clear for a verdict.", "from_the_separate_reactants_to_the_saddle_without_tunnelling": {"enthalpy_at_298_K_kJ_per_mol": {"ωB97M-V": 202.7, "PBE0-D3(BJ)": 209.1, "r²SCAN-D4": 200.8, "ωB97M(2)": 198.0, "CCSD(T)": 198.4}, "agreement": "The 5 values agree on its sign. They span 11 kJ/mol, or 5% of ωB97M-V's.", "its_parts_kJ_per_mol": {"ωB97M-V electronic energy": 220.2, "spin–orbit shift": 0.0, "PBE0-D3(BJ) zero-point energy": -16.4, "heating to 298 K": -1.2}, "PBE0-D3(BJ)_entropy_at_298_K_J_per_mol_K": -11, "ωB97M-V_Gibbs_energy_at_1_bar_kJ_per_mol": {"298 K": 206, "500 K": 207, "700 K": 207}, "D3(BJ)_dispersion's_part_of_PBE0's_value_kJ_per_mol": -3.9}, "saddle_in_PBE0-D3(BJ)": {"imaginary_wavenumber_cm⁻¹": 207, "breaking": [{"bond": "C–H", "length_Å": 1.96, "order": 0.16}, {"bond": "Ti–C", "length_Å": 2.426, "order": 0.22}], "forming": [{"bond": "Ti–H", "length_Å": 1.736, "order": 0.64}], "moving_hydrogen's_intrinsic_charge_e": -0.27, "centre's_intrinsic_charge_e": 1.21, "atoms_Å": "Ti 0.000 0.000 0.000; C -0.759 -1.250 2.052; C 0.036 -1.946 1.448; H -1.083 0.512 1.257; H -1.450 -0.900 2.783; H 0.709 -2.650 1.016; C 2.150 0.769 1.555; N 1.858 0.162 0.285; C 3.011 -0.184 -0.488; H 2.695 0.089 2.227; H 2.747 1.685 1.443; H 1.222 1.052 2.068; H 2.713 -0.636 -1.435; H 3.629 0.698 -0.713; H 3.656 -0.902 0.039; C -1.374 -2.378 -1.324; N -0.469 -1.261 -1.366; C 0.032 -1.047 -2.702; H -1.809 -2.500 -0.333; H -2.201 -2.247 -2.039; H -0.873 -3.322 -1.590; H -0.789 -0.907 -3.421; H 0.661 -0.157 -2.741; H 0.627 -1.903 -3.053; C -1.681 1.865 -1.484; N -0.374 1.641 -0.923; C 0.400 2.850 -0.897; H -1.610 2.259 -2.509; H -2.250 0.934 -1.526; H -2.266 2.589 -0.897; H 1.401 2.658 -0.511; H -0.065 3.629 -0.272; H 0.503 3.275 -1.908"}}, "rates": {"method": "Transition-state theory for this one path, with no tunnelling or recrossing. It's capped where the step or its reverse would outrun the collisions of hard spheres 5 Å across. It's the forward rate alone, in the high-pressure limit, so a small molecule at a reactor's pressure can be far slower, and a surface far faster. The rates aren't checked against measurements, and an error of 10 kJ/mol changes one 8-fold at 300 °C. The methods share their entropies, whose error can be tenfold too, and isn't in the spread.", "200 °C": {"log10_of_the_rate_per_s": {"ωB97M-V": -9.8, "PBE0-D3(BJ)": -10.5, "r²SCAN-D4": -9.6, "ωB97M(2)": -9.3, "CCSD(T)": -9.4}, "spread_across_methods_in_powers_of_ten": 1.2, "in_ωB97M-V": {"set_by": "the saddle", "ΔH_kJ_per_mol": 203, "log10_of_the_prefactor_of_exp(−ΔH/RT)_per_s": 12.6}}, "300 °C": {"log10_of_the_rate_per_s": {"ωB97M-V": -5.8, "PBE0-D3(BJ)": -6.4, "r²SCAN-D4": -5.6, "ωB97M(2)": -5.4, "CCSD(T)": -5.4}, "spread_across_methods_in_powers_of_ten": 1.0, "in_ωB97M-V": {"set_by": "the saddle", "ΔH_kJ_per_mol": 204, "log10_of_the_prefactor_of_exp(−ΔH/RT)_per_s": 12.8}}, "400 °C": {"log10_of_the_rate_per_s": {"ωB97M-V": -2.9, "PBE0-D3(BJ)": -3.4, "r²SCAN-D4": -2.8, "ωB97M(2)": -2.6, "CCSD(T)": -2.6}, "spread_across_methods_in_powers_of_ten": 0.9, "in_ωB97M-V": {"set_by": "the saddle", "ΔH_kJ_per_mol": 204, "log10_of_the_prefactor_of_exp(−ΔH/RT)_per_s": 12.9}}}, "species": [{"species": "Ti(vinyl)(NMe2)3", "name": "tris(dimethylamido)(vinyl)titanium", "formula": "C8H21N3Ti", "spin": "singlet", "starts_relaxed": {"by the learned potential": 40, "by DFT, until clearly higher": 1}, "in_PBE0-D3(BJ)": {"bonds_to_the_centre": [{"ligand": "vinyl", "count": 1, "distances_Å": {"Ti–C": 2.104}, "bond_order": 0.74, "relaxed_force_constant_N_per_m": 183, "ligand's_intrinsic_charge_e": -0.45}, {"ligand": "NMe2", "count": 3, "distances_Å": {"Ti–N": 1.884}, "bond_order": 1.02, "relaxed_force_constant_N_per_m": 320, "ligand's_intrinsic_charge_e": -0.28}], "angles_degrees": {"C–Ti–N": [107, 108], "N–Ti–N": [111, 112]}, "centre's_charge_e": {"intrinsic": 1.3, "Bader": 2.07}, "dipole_moment_D": 1.54, "highest_filled_level_eV": -6.2, "orbital_gap_eV": 5.44, "zero_point_energy_kJ_per_mol": 750.9, "entropy_at_298_K_J_per_mol_K": 579, "strongest_harmonic_infrared_bands_[cm⁻¹,km/mol]": [[615, 175], [988, 403], [1299, 160], [2975, 604], [3013, 226]], "atoms_Å": "Ti 0.000 0.000 0.000; C -2.199 -1.302 1.676; C -1.103 -0.540 1.709; H -2.581 -1.721 0.747; H -2.778 -1.555 2.565; H -0.811 -0.177 2.700; C 2.271 0.543 1.551; N 1.826 -0.218 0.409; C 2.849 -1.052 -0.155; H 2.615 -0.110 2.365; H 3.097 1.220 1.291; H 1.457 1.158 1.950; H 2.462 -1.606 -1.011; H 3.707 -0.458 -0.500; H 3.231 -1.777 0.578; C -0.334 -2.525 -1.170; N -0.529 -1.118 -1.422; C -1.143 -0.844 -2.690; H 0.125 -2.685 -0.189; H -1.286 -3.074 -1.171; H 0.318 -2.986 -1.925; H -2.133 -1.316 -2.772; H -1.267 0.231 -2.830; H -0.533 -1.223 -3.522; C -1.794 2.086 -0.600; N -0.398 1.805 -0.371; C 0.433 2.975 -0.423; H -1.963 2.516 -1.598; H -2.393 1.172 -0.525; H -2.192 2.792 0.141; H 1.476 2.713 -0.245; H 0.132 3.719 0.330; H 0.373 3.466 -1.404"}}, {"species": "TiH(NMe2)3", "name": "tris(dimethylamido)hydridotitanium", "formula": "C6H19N3Ti", "spin": "singlet", "starts_relaxed": {"by the learned potential": 32, "by DFT, until clearly higher": 1}, "in_PBE0-D3(BJ)": {"bonds_to_the_centre": [{"ligand": "H", "count": 1, "distances_Å": {"Ti–H": 1.736}, "bond_order": 0.77, "relaxed_force_constant_N_per_m": 151, "ligand's_intrinsic_charge_e": -0.39}, {"ligand": "NMe2", "count": 3, "distances_Å": {"Ti–N": 1.88}, "bond_order": 1.03, "relaxed_force_constant_N_per_m": 323, "ligand's_intrinsic_charge_e": -0.28}], "angles_degrees": {"H–Ti–N": [107], "N–Ti–N": [112]}, "centre's_charge_e": {"intrinsic": 1.22, "Bader": 2.03}, "dipole_moment_D": 1.99, "highest_filled_level_eV": -6.28, "orbital_gap_eV": 5.75, "zero_point_energy_kJ_per_mol": 659.5, "entropy_at_298_K_J_per_mol_K": 513, "strongest_harmonic_infrared_bands_[cm⁻¹,km/mol]": [[640, 269], [985, 409], [1647, 376], [2977, 563], [3018, 201]], "atoms_Å": "Ti 0.000 0.000 0.000; H -0.969 1.381 0.409; C 2.142 0.970 1.492; N 1.290 -0.187 1.354; C 1.583 -1.230 2.295; H 3.198 0.719 1.324; H 1.864 1.745 0.768; H 2.057 1.420 2.490; H 0.915 -2.079 2.145; H 1.470 -0.883 3.332; H 2.615 -1.591 2.184; C 2.153 0.474 -2.105; N 0.792 0.356 -1.667; C -0.174 0.581 -2.716; H 2.838 0.292 -1.276; H 2.363 1.473 -2.511; H 2.384 -0.253 -2.896; H -1.195 0.501 -2.327; H -0.074 1.583 -3.151; H -0.069 -0.152 -3.529; C -1.833 -1.741 1.169; N -1.149 -1.486 -0.077; C -1.508 -2.400 -1.125; H -1.544 -1.004 1.927; H -2.922 -1.672 1.055; H -1.597 -2.738 1.566; H -0.964 -2.164 -2.040; H -1.269 -3.437 -0.850; H -2.584 -2.361 -1.345"}}, {"species": "C2H2", "name": "acetylene", "formula": "C2H2", "smiles": "C#C", "spin": "singlet"}], "run_times": ["search over shapes, conformers and spins, with the learned potential OrbMol-v2, 3 runs (4 to 33 atoms): 14 to 583 s each on 4 vCPUs (AMD EPYC).", "PBE0-D3(BJ) relaxations and vibrations, in the DFT code, 2 runs (29 to 33 atoms): 170 to 323 s each on 16 vCPUs (AMD EPYC).", "single points in four functionals, with PBE0's charges and bond orders, in the DFT code, 3 runs (29 to 33 atoms): 100 to 213 s each on 16 vCPUs (AMD EPYC).", "PBE0-D3(BJ) relaxations and vibrations, in the DFT code (4 atoms): 8 s on 4 vCPUs (AMD EPYC).", "single points in four functionals, with PBE0's charges and bond orders, in the DFT code (4 atoms): 18 s on 4 vCPUs (AMD EPYC).", "CCSD(T) in a triple-zeta basis, and MP2 in a quadruple-zeta one, in the DFT code, 3 runs (29 to 33 atoms): 39 to 82 s each on one H200.", "CCSD(T) in a triple-zeta basis, and MP2 in a quadruple-zeta one, in the DFT code (4 atoms): 8 s on 4 vCPUs (AMD EPYC).", "search for the saddle point, with the learned potential OrbMol-v2 (33 atoms): 2,140 s on 4 vCPUs (AMD EPYC).", "PBE0-D3(BJ) saddle search and vibrations, in the DFT code (33 atoms): 895 s on 16 vCPUs (AMD EPYC)."]}